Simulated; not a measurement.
{"formula": "CaV3O7", "space_group": "Pnma", "property": "altermagnetism and spin splitting", "method": {"name": "r²SCAN+U (U = 1 eV on V)", "program": "dft", "known_error": "Its classing of a given order agreed with a second analysis for all 137 antiferromagnets in our tests, and r²SCAN overstated the largest splitting by 40% in the one metal that we set against photoemission (Yang et al., arXiv:2405.12575)."}, "notes": ["These values belong to the calculated collinear order, which may well not be the real one, and another order would have others.", "In the calculated order, spins are opposed in all of the V2–V2 pairs at 2.99 Å and in none of the V1–V2 pairs at 3.01 Å. An element's sites are numbered as they come in the structure. The real crystal's pattern can be another.", "A mean splitting is over a k-mesh with points where symmetry allows no splitting, which in our tests made it typically 5% too low, and can hide most of a small one.", "The remaining notes are on the crystal's structure and ground state.", "r²SCAN+U can choose the wrong magnetic order, or give one to a crystal that really has none.", "A U can give moments to a compound with one d electron that really has none, as it does the metal SrVO₃, and VO₂, whose ions really pair."], "caution": "The crystal's structure or ground state is in some doubt; see the notes after the results.", "structure": {"cell": {"a": 10.5, "b": 10.348, "c": 5.275}, "sites": [["Ca", "4c", 0.0819, 0.25, 0.1941], ["V", "4c", 0.2897, 0.25, 0.7034], ["V", "8d", 0.1863, 0.5213, 0.7123], ["O", "4c", 0.4439, 0.25, 0.6878], ["O", "8d", 0.0397, 0.5677, 0.7307], ["O", "8d", 0.2202, 0.1198, 0.4707], ["O", "8d", 0.2263, 0.1201, 0.9463]], "relaxed_in": "r²SCAN+U (U = 1 eV on V)", "starting_structure": "a measured one from the Crystallography Open Database"}, "values": {"is_altermagnet": true, "largest_spin_moment_within_a_sphere_μB": 0.71, "wave_type": "d", "mean_splitting_in_the_top_1_eV_of_filled_states_eV": 0.001, "mean_splitting_in_the_bottom_1_eV_of_empty_states_eV": 0.003, "largest_splitting_in_those_filled_states_eV": 0.006, "is_clearly_below_other_sorts_of_order": false, "best_other_order_less_best_altermagnet_meV_per_magnetic_atom": null}, "ground_state": {"method": "r²SCAN+U", "program": "dft", "energy_above_hull_meV_per_atom": 0, "magnetic_order": "antiferromagnetic", "kind_of_order_is_decided_in_this_method": false}, "notes_on_the_results": {"notes": ["It is an altermagnet, of d-wave type. No translation or inversion takes one spin's atoms to the other's, but a twofold screw rotation does. So the two spins' bands are split, with a sign that changes across two surfaces through Γ. Of the orders that were searched, the best that isn't an altermagnet came out no higher than it. That compares the best order of each sort on the structure and k-points of the search's rougher runs, and so leaves out what each gains by relaxing.", "The splittings leave out spin–orbit coupling, and are between each band and the same band of the other spin at its k-point. The largest splitting found in the top 1 eV of the filled states is 0.006 eV, between −0.11 and −0.11 eV from the valence top, at a point near k = (0.33, 0, 0.2). Bands are paired in order of energy, which understates a splitting where they cross. Here k is in the reciprocal axes of the conventional cell.", "The remaining notes are on the crystal's structure and ground state.", "The magnetic order is undecided, since the lowest states are too close to rank with confidence."]}}